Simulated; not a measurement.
{"formula": "AgBiCr4O14", "space_group": "I4", "property": "infrared spectrum", "method": {"name": "r²SCAN, from the harmonic vibrations at Γ and the Born charges", "program": "dft", "known_error": "In our tests of r²SCAN on 200 measured infrared and Raman lines of 41 crystals, half of the frequencies were within 1.6% and nine in ten within 7%, soft ones worst, but no intensity was compared with a measurement."}, "notes": ["By symmetry, the optical modes are 13B, seen in Raman spectra alone; and 14A + 15E, seen in both Raman and infrared spectra.", "Only a few kinds of bond are examined in naming a mode's motion, so it may also stretch others.", "The lines are at their harmonic, transverse frequencies, and a negative one is imaginary. Stability away from Γ wasn't calculated. Intensities are areas, averaged over directions and for a mole of the formula as it's written. A relative one has the largest as 100, and is null where symmetry forbids the line. Brackets give the direction of the field that is absorbed. Only the main shares of the kinetic energy are given.", "r²SCAN can greatly overstate the polar distortion of a salt of Pb or Bi, and the frequencies and the static permittivity may then be well off.", "The values leave out spin–orbit coupling.", "The remaining notes are on the crystal's structure and ground state.", "With spin–orbit coupling a gap in r²SCAN is usually too narrow, so it needn't be nearer the real one than the gap without."], "caution": "Some of these results are doubtful; see the notes after them.", "structure": {"cell": {"a": 8.537, "c": 8.056}, "sites": [["Ag", "2a", 0, 0, -0.0075], ["Bi", "2a", 0, 0, 0.4107], ["Cr", "8c", 0.1205, 0.3379, 0.7104], ["O", "4b", 0, 0.5, 0.1861], ["O", "8c", 0.0724, 0.246, 0.8743], ["O", "8c", 0.0991, 0.2256, 0.5491], ["O", "8c", 0.1031, 0.8015, 0.2227]], "relaxed_in": "r²SCAN", "starting_structure": "a measured one from the Crystallography Open Database"}, "values": {"infrared_active_lines": 29, "strongest_line_cm-1": 823, "its_intensity_km_per_mol": 8164, "total_intensity_km_per_mol": 20784, "highest_polar_longitudinal_frequency_cm-1": 1053, "lines": [{"frequency_cm-1": -22, "symmetry": "B", "relative_intensity": null, "raman_active": true, "kinetic_energy": "O 84%, Cr 16%", "motion": "bends Cr₂O₇ groups"}, {"frequency_cm-1": 43, "symmetry": "E (⊥ c)", "relative_intensity": 0, "raman_active": true, "kinetic_energy": "O 48%, Ag 23%, Bi 20%"}, {"frequency_cm-1": 59, "symmetry": "A (∥ c)", "relative_intensity": 0, "raman_active": true, "kinetic_energy": "O 81%", "motion": "bends Cr₂O₇ groups"}, {"frequency_cm-1": 63, "symmetry": "B", "relative_intensity": null, "raman_active": true, "kinetic_energy": "O 67%, Cr 33%"}, {"frequency_cm-1": 68, "symmetry": "E (⊥ c)", "relative_intensity": 1, "raman_active": true, "kinetic_energy": "O 44%, Ag 24%, Cr 18%"}, {"frequency_cm-1": 71, "symmetry": "A (∥ c)", "relative_intensity": 0, "raman_active": true, "kinetic_energy": "Ag 71%, O 19%"}, {"frequency_cm-1": 82, "symmetry": "A (∥ c)", "relative_intensity": 1, "raman_active": true, "kinetic_energy": "O 47%, Bi 34%, Cr 18%"}, {"frequency_cm-1": 82, "symmetry": "E (⊥ c)", "relative_intensity": 9, "raman_active": true, "kinetic_energy": "O 43%, Bi 33%, Cr 23%"}, {"frequency_cm-1": 96, "symmetry": "B", "relative_intensity": null, "raman_active": true, "kinetic_energy": "O 77%, Cr 23%"}, {"frequency_cm-1": 98, "symmetry": "E (⊥ c)", "relative_intensity": 4, "raman_active": true, "kinetic_energy": "O 56%, Ag 27%"}, {"frequency_cm-1": 115, "symmetry": "A (∥ c)", "relative_intensity": 3, "raman_active": true, "kinetic_energy": "O 52%, Bi 26%, Cr 15%", "motion": "turns Cr₂O₇ groups"}, {"frequency_cm-1": 132, "symmetry": "E (⊥ c)", "relative_intensity": 2, "raman_active": true, "kinetic_energy": "O 76%, Cr 15%"}, {"frequency_cm-1": 144, "symmetry": "E (⊥ c)", "relative_intensity": 5, "raman_active": true, "kinetic_energy": "O 73%, Cr 25%"}, {"frequency_cm-1": 146, "symmetry": "A (∥ c)", "relative_intensity": 2, "raman_active": true, "kinetic_energy": "O 96%", "motion": "bends Cr₂O₇ groups"}, {"frequency_cm-1": 181, "symmetry": "B", "relative_intensity": null, "raman_active": true, "kinetic_energy": "O 77%, Cr 23%"}, {"frequency_cm-1": 228, "symmetry": "A (∥ c)", "relative_intensity": 0, "raman_active": true, "kinetic_energy": "O 86%", "motion": "bends Cr₂O₇ groups"}, {"frequency_cm-1": 230, "symmetry": "A (∥ c)", "relative_intensity": 0, "raman_active": true, "kinetic_energy": "O 73%, Cr 27%", "motion": "bends Cr₂O₇ groups"}, {"frequency_cm-1": 244, "symmetry": "E (⊥ c)", "relative_intensity": 0, "raman_active": true, "kinetic_energy": "O 80%, Cr 19%", "motion": "bends Cr₂O₇ groups"}, {"frequency_cm-1": 254, "symmetry": "B", "relative_intensity": null, "raman_active": true, "kinetic_energy": "O 87%", "motion": "bends Cr₂O₇ groups"}, {"frequency_cm-1": 282, "symmetry": "B", "relative_intensity": null, "raman_active": true, "kinetic_energy": "O 88%", "motion": "bends Cr₂O₇ groups"}, {"frequency_cm-1": 326, "symmetry": "A (∥ c)", "relative_intensity": 0, "raman_active": true, "kinetic_energy": "O 98%", "motion": "bends Cr₂O₇ groups"}, {"frequency_cm-1": 331, "symmetry": "E (⊥ c)", "relative_intensity": 0, "raman_active": true, "kinetic_energy": "O 96%", "motion": "bends Cr₂O₇ groups"}, {"frequency_cm-1": 339, "symmetry": "B", "relative_intensity": null, "raman_active": true, "kinetic_energy": "O 99%", "motion": "bends Cr₂O₇ groups"}, {"frequency_cm-1": 371, "symmetry": "E (⊥ c)", "relative_intensity": 2, "raman_active": true, "kinetic_energy": "O 76%, Cr 24%", "motion": "bends Cr₂O₇ groups"}, {"frequency_cm-1": 377, "symmetry": "B", "relative_intensity": null, "raman_active": true, "kinetic_energy": "O 89%", "motion": "bends Cr₂O₇ groups"}, {"frequency_cm-1": 378, "symmetry": "B", "relative_intensity": null, "raman_active": true, "kinetic_energy": "O 85%", "motion": "bends Cr₂O₇ groups"}, {"frequency_cm-1": 379, "symmetry": "E (⊥ c)", "relative_intensity": 0, "raman_active": true, "kinetic_energy": "O 87%", "motion": "bends Cr₂O₇ groups"}, {"frequency_cm-1": 383, "symmetry": "E (⊥ c)", "relative_intensity": 0, "raman_active": true, "kinetic_energy": "O 85%, Cr 15%", "motion": "bends Cr₂O₇ groups"}, {"frequency_cm-1": 390, "symmetry": "A (∥ c)", "relative_intensity": 0, "raman_active": true, "kinetic_energy": "O 89%", "motion": "bends Cr₂O₇ groups"}, {"frequency_cm-1": 407, "symmetry": "A (∥ c)", "relative_intensity": 0, "raman_active": true, "kinetic_energy": "O 81%, Cr 19%", "motion": "bends Cr₂O₇ groups"}, {"frequency_cm-1": 504, "symmetry": "A (∥ c)", "relative_intensity": 0, "raman_active": true, "kinetic_energy": "Cr 73%, O 27%", "motion": "stretches Cr–O symmetrically"}, {"frequency_cm-1": 507, "symmetry": "B", "relative_intensity": null, "raman_active": true, "kinetic_energy": "Cr 69%, O 31%", "motion": "stretches Cr–O symmetrically"}, {"frequency_cm-1": 823, "symmetry": "E (⊥ c)", "relative_intensity": 100, "raman_active": true, "kinetic_energy": "O 76%, Cr 24%", "motion": "stretches Cr–O"}, {"frequency_cm-1": 883, "symmetry": "B", "relative_intensity": null, "raman_active": true, "kinetic_energy": "O 64%, Cr 36%", "motion": "stretches Cr–O antisymmetrically"}, {"frequency_cm-1": 900, "symmetry": "E (⊥ c)", "relative_intensity": 60, "raman_active": true, "kinetic_energy": "O 63%, Cr 37%", "motion": "stretches Cr–O antisymmetrically"}, {"frequency_cm-1": 902, "symmetry": "A (∥ c)", "relative_intensity": 23, "raman_active": true, "kinetic_energy": "O 63%, Cr 37%", "motion": "stretches Cr–O antisymmetrically"}, {"frequency_cm-1": 931, "symmetry": "B", "relative_intensity": null, "raman_active": true, "kinetic_energy": "O 77%, Cr 23%", "motion": "stretches Cr–O"}, {"frequency_cm-1": 950, "symmetry": "E (⊥ c)", "relative_intensity": 10, "raman_active": true, "kinetic_energy": "O 94%", "motion": "stretches Cr–O"}, {"frequency_cm-1": 968, "symmetry": "A (∥ c)", "relative_intensity": 3, "raman_active": true, "kinetic_energy": "O 87%", "motion": "stretches Cr–O symmetrically"}, {"frequency_cm-1": 994, "symmetry": "B", "relative_intensity": null, "raman_active": true, "kinetic_energy": "O 75%, Cr 25%", "motion": "stretches Cr–O"}, {"frequency_cm-1": 1003, "symmetry": "E (⊥ c)", "relative_intensity": 8, "raman_active": true, "kinetic_energy": "O 73%, Cr 27%", "motion": "stretches Cr–O antisymmetrically"}, {"frequency_cm-1": 1013, "symmetry": "A (∥ c)", "relative_intensity": 17, "raman_active": true, "kinetic_energy": "O 71%, Cr 29%", "motion": "stretches Cr–O antisymmetrically"}]}, "ground_state": {"method": "r²SCAN", "program": "dft", "energy_above_hull_meV_per_atom": 0, "magnetic_order": "none"}, "notes_on_the_results": {"notes": ["The Born charges, as means over directions and each element's atoms, are 1.28 for Ag, 6.95 for Bi, 3.91 for Cr and −1.71 for O. A line's dipole needn't follow from the mean Born charges, since their principal values run from 2.86 to 4.89 for Cr and from −6.42 to −0.25 for O.", "The lowest vibration at Γ, at 22i cm⁻¹, is too near zero to tell whether the crystal would distort.", "The remaining notes are on the crystal's structure and ground state.", "Without spin–orbit coupling, a wide gap in r²SCAN of an oxide of Bi is typically within about 10% of the measured edge of absorption."]}, "run_times": {"this_property": ["r²SCAN DFPT Γ-point phonons, permittivity and Born charges with their ground state (20 atoms, 4×4×4 k-mesh, further k-points of its own for the field's response): 75 s on 16 vCPUs (AMD EPYC)."]}}